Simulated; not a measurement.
{"formula": "NaV3O6", "space_group": "P-1", "property": "magnetic ordering temperature, exchange couplings and magnons", "method": {"name": "r²SCAN+U (U = 1 eV on V) fit to collinear orders' energies, with a classical Monte Carlo", "program": "The DFT code and UppASD 6.0.2", "known_error": "On oxides and fluorides with a U it was mostly too low, and came within a quarter of the measured ordering temperature for 7 of 9 in our first test but only 1 of 11 in a second, where it gave 0.1 to 2 times the measured one, and it was far too high for a ferromagnetic iodide."}, "notes": ["The Curie–Weiss temperature is much rougher than an ordering temperature, and can have the wrong sign where couplings compete.", "With a U the couplings and magnons may still be too strong. Classical spins order too low, which can hide that in the temperature.", "An element's sites are numbered as they come in the structure.", "The remaining notes are on the crystal's structure and ground state.", "In our tests on oxides, the gap in r²SCAN with a U missed measured ones by 0.5 eV on average, and was about as often too wide as too narrow.", "r²SCAN+U can choose the wrong magnetic order, or give one to a crystal that really has none."], "caution": "Some of these results are doubtful; see the notes after them.", "structure": {"cell": {"a": 2.976, "b": 8.321, "c": 9.264, "alpha": 73.17, "beta": 89.02, "gamma": 89.16}, "sites": [["Na", "2i", 0.2167, 0.3388, 0.4543], ["V", "2i", 0.2434, 0.6688, 0.9418], ["V", "2i", 0.2544, 0.0279, 0.3505], ["V", "2i", 0.2903, 0.2755, 0.791], ["O", "2i", 0.2387, 0.8101, 0.0769], ["O", "2i", 0.2396, 0.0865, 0.7092], ["O", "2i", 0.2562, 0.8729, 0.5532], ["O", "2i", 0.2544, 0.2188, 0.1898], ["O", "2i", 0.2572, 0.4434, 0.9116], ["O", "2i", 0.3261, 0.6158, 0.3462]], "relaxed_in": "r²SCAN+U (U = 1 eV on V)", "starting_structure": "a calculated one from the Alexandria database"}, "values": {"curie_temperature_K": null}, "ground_state": {"method": "r²SCAN+U", "program": "dft", "energy_above_hull_meV_per_atom": 51, "magnetic_order": "ferromagnetic"}, "notes_on_the_results": {"notes": ["The fit is too poor for any of the figures below to be given as a value. Such a misfit comes from couplings of more than two spins, from orbitals that are filled differently in different orders, or from longer couplings than could be fitted.", "The couplings are from the energies of collinear orders, with the relaxed crystal held. 91 runs were made, in cells of up to 40 atoms, of which 18 are left out, for moments that changed their sizes or directions. The k-meshes have 40 to 90 points.", "They are fitted to E = −Σ J e·e over pairs of unit vectors, so a positive J favours parallel spins. There are 10 couplings, out to 3.5 Å, which take in those of longer bonds. Of the couplings, 7 are too small to tell from none, and taken as none. The fit has no separate term for 2 bonds within that reach, the shortest at 3.09 Å, so their couplings are either missing or taken in by others. The model lacks a coupling between spins two steps apart along a row of neighbours, at 6.0 Å, which no order in a merely doubled cell can show. The fit misses the energies by 8.6 meV per spin, where those energies span 49 meV per spin. The spins are V1 2.0, V2 1.0 and V3 1.0 μB, by the orders' net moments.", "The chief couplings in meV, each with the first atom's number of such neighbours: V1–V1 +21.0 (2 at 2.98 Å); V1–V3 +10.3 (1 at 3.01 Å); V1–V2 +20.3 (1 at 3.46 Å).", "All of one atom's couplings add up to: V1 +72.5, V2 +20.3, V3 +10.3 meV.", "In the model this order is stable against every small turn, so no spiral, canting or other order lies lower.", "In a classical Monte Carlo (UppASD) it orders at 4.2 K, against 201 K in mean field. Its couplings of over a twentieth of the strongest join the spins only into chains. The Monte Carlo's figure then rests on what little holds the order together, and on the shape of the sample that was simulated, so it isn't given as a value. Whether and where the real crystal orders would also depend on quantum fluctuations and on the anisotropy, which is left out. The Curie–Weiss temperature is +187 K for these classical spins.", "Magnons, by UppASD's linear spin-wave theory without anisotropy: their band is 126 meV wide, and some spins twist almost freely, at least in one direction, so no stiffness is given for the long waves.", "With the same couplings, quantum spins that all had one S would have mean-field and Curie–Weiss temperatures (S + 1)/S times as large as these classical ones. But the model's moments differ in size, and if the real spins do too, no such factor holds."]}, "run_times": {"this_property": ["r²SCAN+U single point, 91 runs (spin-polarised): from 14 s (20 atoms, 90 k-points) to 1.9 min (40 atoms, 48 k-points) on 16 vCPUs, summing to 61 min.", "UppASD, classical Heisenberg Monte Carlo temperature scan with the model's ground state and spin waves (6 spins and 6 couplings per cell, supercells of some thousands of spins): 35 s on 16 vCPUs (AMD EPYC).", "Together these used 16 vCPU-hours."]}}